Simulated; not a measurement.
{"formula": "La3Pd2Au", "space_group": "R-3c", "property": "relaxed structure and formation energy", "method": {"name": "r²SCAN", "program": "dft", "known_error": "On alloys and other crystals with few anions or none in our tests, it missed measured formation enthalpies by 0.05 eV per atom and volumes by 1.5% on average. Its competing phases and elements may have used any of our builds. Put on one zero, their energies agreed within 0.13 meV per atom in nine of ten, but about one magnetic run in fifty ended in another state."}, "notes": ["A learned potential took the relaxation's first steps, and DFT finished it. No distortion of lower symmetry was looked for, except any that an order of spins or orbitals brings, so the crystal may be unstable against one.", "The values with spin–orbit coupling rest on a further run, with no atom moved. All the others leave it out.", "The hull is built from a list of measured and predicted phases of these elements, in the same method. Most of those were relaxed by a learned potential and then loosely by DFT, which in a few left the potential's cell as it was.", "In our tests the cohesive energies of 22 transition metals missed by 0.4 eV per atom on average, and a compound carries its elements' errors in proportion.", "The states at the Fermi level are averaged over about 0.1 eV.", "The formation energy is relative to double hcp La, fcc Pd (ferromagnetic in r²SCAN, unlike the real metal; the moments lower that metal by about 10 meV per Pd atom) and fcc Au.", "Our list of phases has no other structure of this formula, so none was compared."], "structure": {"cell": {"a": 7.707, "c": 19.823}, "sites": [["La", "18e", 0.2986, 0, 0.25], ["Pd", "12c", 0, 0, 0.1468], ["Au", "6b", 0, 0, 0]], "relaxed_in": "r²SCAN", "before_relaxation": {"source": "a calculated one from the Alexandria database", "space_group": "R-3c", "cell": {"a": 7.724, "c": 19.912}, "sites": [["La", "18e", 0.3009, 0, 0.25], ["Pd", "12c", 0, 0, 0.1494], ["Au", "6b", 0, 0, 0]]}}, "values": {"formation_energy_eV_per_atom": -0.761, "energy_above_hull_meV_per_atom": 102, "cohesive_energy_eV_per_atom": 4.66, "band_gap_eV": 0.0, "states_at_fermi_level_per_eV_per_atom": 0.88, "unenhanced_sommerfeld_coefficient_mJ_per_K2_per_mol_of_atoms": 2.08, "density_g_per_cm3": 8.08, "volume_Å3_per_atom": 28.32, "magnetic_order": "none", "formation_energy_with_spin_orbit_eV_per_atom": -0.765, "band_gap_with_spin_orbit_eV": 0.0, "states_at_fermi_level_with_spin_orbit_per_eV_per_atom": 0.91, "dimensions_of_bonding": 3, "is_polar": false, "nearest_neighbours_Å": {"Pd–Au": 2.91, "La–Pd": 2.99}, "neighbours": {"La": "4 Pd (2 at 2.99 and 2 at 3.08 Å), 2 Au at 3.18 Å and 4 La (2 at 3.99 and 2 at 4.05 Å)", "Pd": "1 Au at 2.91 Å and 6 La (3 at 2.99 and 3 at 3.08 Å)", "Au": "2 Pd at 2.91 Å and 6 La at 3.18 Å"}, "lowest_mixture_of_other_formulas": [{"formula": "LaPd", "space_group": "Cmcm", "share_of_atoms": 0.667, "formation_energy_eV_per_atom": -0.844, "structure_is_from": "the Materials Project"}, {"formula": "LaAu", "space_group": "Cmcm", "share_of_atoms": 0.333, "formation_energy_eV_per_atom": -0.9, "structure_is_from": "the Materials Project"}], "energy_above_that_mixture_meV_per_atom": 102}, "notes_on_the_results": {"notes": ["No lower state came from starting with parallel or opposed spins."]}, "run_times": {"relaxation_and_ground_state": ["The learned potential PET-MAD, first guess at the structure, which DFT may not use (12 atoms): 11 s on 4 vCPUs (AMD EPYC).", "r²SCAN single point, 11 runs (12 atoms): from 14 s (100 k-points, light settings) to 80 s (100 k-points, spin-polarised, light settings) on 4 vCPUs (Intel Xeon), summing to 7.3 min.", "r²SCAN single point, 6 runs (spin-polarised, light settings): from 15 s (12 atoms, 100 k-points) to 68 s (24 atoms, 64 k-points) on 16 vCPUs, summing to 3.2 min.", "r²SCAN relaxation (12 atoms, 5×5×5 k-mesh, 5 steps): 12 s on 16 vCPUs (Intel Xeon).", "r²SCAN single point with band energies (12 atoms, 5×5×5 k-mesh, bands at 90 k-points): 25 s on 16 vCPUs (Intel Xeon).", "r²SCAN single point with density of states (12 atoms, 4×4×4 k-mesh, 8×8×8 k-mesh for the density of states): 16 s on 16 vCPUs (Intel Xeon).", "r²SCAN+SOC single point with density of states (12 atoms, 4×4×4 k-mesh, 8×8×8 k-mesh for the density of states): 83 s on 16 vCPUs (Intel Xeon).", "Together these used 2.0 vCPU-hours."]}}